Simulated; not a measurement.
{"formula": "LiNbO3", "space_group": "R3c", "property": "a dopant's or impurity's charge states, levels and formation energy", "of": {"defect": "Sb on Nb's site"}, "series": ["Guests on Nb's site in LiNbO3 (R3c)", "Sb on Nb's site in different crystals"], "results": {"r²SCAN": {"method": {"name": "r²SCAN supercell at one k-point, searched from several starting structures in PBEsol, corrected for its size, and set against HSE06's band edges", "program": "VASP 6.6.1 for the supercells and the alignment of the band edges, and our DFT code for the host's permittivities, gap in HSE06 and competing phases, with our own scripts for the search, the relaxations and the size correction", "known_error": "As it's run here, against 16 measured levels of s and p elements on a site (12 in Si or Ge), this method was 0.09 eV off on average, or 7% of the gap (34% at worst), where guessing mid-gap is 31% off. That passed our mark. It gave no value for 2 more. The tests of the method as it's run here weren't blind: the calculation, and our rules for which values count, were refined after results on those cases had been seen, though nothing was fitted to them. Localised holes have come out as much as 0.8 eV too deep, which for Zn in Ga₂O₃ was 108% of the measured depth. Formation energies were checked only for 8 interstitial 3d metals in Si, and were 0.43 eV (16%) from measured ones on average, and mostly too low.", "formation_energies": "They are VASP's, all raised by 0.75 eV, which is our DFT code's difference from it on single points at a charge of 0, each with its own elements. That is because VASP's PAW files here are lighter. At a charge of +4 the shifted energy still lies about 0.27 eV above our DFT code's. The codes' difference can change with the guest's valence and bonds, so at another charge most of that shift may not apply."}, "values": {"host_band_gap_in_HSE06_eV": 5.03, "stable_charges": null, "transition_levels": [{"charges": "+2/+1", "above_valence_band_eV": null, "below_conduction_band_eV": null}, {"charges": "+1/0", "rests_on": "the carrier's orbital in the distorted cell without it, which avoids self-interaction", "above_valence_band_eV": 1.0, "below_conduction_band_eV": 4.03, "kind": "hole localised at the defect"}, {"charges": "0/-2", "above_valence_band_eV": 4.28, "below_conduction_band_eV": 0.75}], "formation_energy_with_fermi_level_at_valence_band_top_eV": {"+2": null, "+1": -0.79, "0": 0.21, "-2": 8.76}, "formation_energy_with_fermi_level_in_mid_gap_eV": 0.21, "growth_for_these_energies": {"favours_the_defect": "most", "chemical_potentials_from_elements_at_0_K_eV": {"Sb": -0.16, "Nb": -4.88}, "in_equilibrium_with": ["solid LiSbO₃ from the Materials Project"]}, "unpaired_electrons": {"+2": 0, "+1": 1, "0": 0, "-2": 0}}, "bader_charges": {"method": "Bader's partition of r²SCAN's density in our DFT code, on VASP's structures and spins, in units of e. They are usually much smaller than formal charges.", "by_the_cell's_charge": {"+4": {"guest": 3.01, "atom_that_it_replaces": 2.87, "nearest_neighbours": [{"element": "O", "count": 5, "mean_charge": -1.29, "in_the_perfect_crystal": -1.26}]}, "+3": {"guest": 3.04, "atom_that_it_replaces": 2.87, "nearest_neighbours": [{"element": "O", "count": 5, "mean_charge": -1.29, "in_the_perfect_crystal": -1.26}]}, "0": {"guest": 3.12, "atom_that_it_replaces": 2.87, "nearest_neighbours": [{"element": "O", "count": 6, "mean_charge": -1.31, "in_the_perfect_crystal": -1.26}]}, "−2": {"guest": 2.22, "atom_that_it_replaces": 2.87, "nearest_neighbours": [{"element": "O", "count": 6, "mean_charge": -1.28, "in_the_perfect_crystal": -1.26}]}}}, "second_code": {"method": "Our DFT code repeated the stable states in r²SCAN as single points on VASP's structures and spins, with its own PAW files and its own energies of the elements. It then searched each for a lower electronic state, with the spin free and the atoms held. The structures, the band edges, any change in a larger supercell and any hydrogen-like estimate are taken from the first calculation, so those aren't checked. For a localised carrier only the closed shell at its structure was repeated, since its energy is taken from that.", "levels_above_valence_band": {"(+1/0)": {"VASP_eV": 1.0, "dft_eV": 1.06, "difference_as_percent_of_the_gap": 1.3}, "(0/−2)": {"VASP_eV": 4.28, "dft_eV": 4.28, "difference_as_percent_of_the_gap": 0.1}}, "formation_energy_from_the_elements_in_mid_gap": {"dft_eV": 4.92, "difference_as_percent": 18.1}, "search_by_charge": {"+4": "It found no state more than 0.05 eV lower.", "+3": "It found no state more than 0.05 eV lower.", "0": "It found no state more than 0.05 eV lower.", "−2": "It found no state more than 0.05 eV lower."}}}, "HSE06": {"method": {"name": "HSE06 supercell at one k-point, with the atoms relaxed from where r²SCAN left them after a search in PBEsol, and corrected for its size", "program": "Our DFT code, after the semilocal runs in VASP 6.6.1, with our own scripts for the search, the relaxations and the size correction", "known_error": "As it's run here, against 18 measured levels of s and p elements on a site (13 in Si or Ge), this method was 0.08 eV off on average, or 9% of the gap (36% at worst), and mostly too high, where guessing mid-gap is 32% off. That passed our mark. The tests of the method as it's run here weren't blind: the calculation, and our rules for which values count, were refined after results on those cases had been seen, though nothing was fitted to them. It usually binds a localised hole less deeply than the study in r²SCAN does."}, "values": {"host_band_gap_eV": 5.13, "stable_charges": null, "transition_levels": [{"charges": "0/-2", "above_valence_band_eV": 4.33, "below_conduction_band_eV": 0.8}]}}, "DD-RSH-CAM": {"method": {"name": "DD-RSH-CAM supercell at one k-point, with the atoms relaxed from where r²SCAN left them after a search in PBEsol, and corrected for its size", "program": "Our DFT code, after the semilocal runs in VASP 6.6.1, with our own scripts for the search, the relaxations and the size correction", "known_error": "As it's run here, against 16 measured levels of s and p elements on a site (13 in Si or Ge), this method was 0.10 eV off on average, or 10% of the gap (42% at worst), and mostly too high, where guessing mid-gap is 31% off. That passed our mark. It gave no value for 2 more. The tests of the method as it's run here weren't blind: the calculation, and our rules for which values count, were refined after results on those cases had been seen, though nothing was fitted to them. Localised holes have come out over 1 eV too deep, which for Li in MgO is over 150% of the measured depth."}, "values": {"host_band_gap_eV": 6.19, "stable_charges": null, "transition_levels": [{"charges": "+3/0", "above_valence_band_eV": null, "below_conduction_band_eV": null}, {"charges": "0/-2", "above_valence_band_eV": 5.14, "below_conduction_band_eV": 1.06}]}}}, "formation_energy_from_the_elements_in_mid_gap": {"about": "The guest comes from its element at 0 K, and any atom that it replaces returns to its own, so no compound limits their chemical potentials. The Fermi level is in the middle of HSE06's gap, and each method has its own lowest charge there. The elements have r²SCAN's structures and magnetic orders in each method, but for weak moments and moves worth under 0.05 eV, and any change that r²SCAN found in a larger supercell is added in each. Unless it's noted otherwise, the r²SCAN and rev-vdW-DF2 values are VASP's, shifted by our DFT code's difference from it on single points in r²SCAN. The HSE06 value comes from the same code and supercells as its levels, with no dispersion forces. The rev-vdW-DF2 value comes from single points in VASP on r²SCAN's structures and spins, at each charge within 0.5 eV of the lowest in r²SCAN. HSE06's and rev-vdW-DF2's formation energies haven't been checked against measurements. HSE06's value rests on elemental Nb, and a hybrid is poorly suited to a metal with partly filled d bands. The shift of VASP's values is 0.75 eV upwards.", "r²SCAN": {"program": "VASP, shifted towards our DFT code", "charge": 0, "energy_eV": 4.92}, "HSE06": {"program": "our DFT code", "charge": 0, "energy_eV": 4.97, "by_charge_with_fermi_level_at_valence_band_top_eV": {"0": 4.97, "−2": 13.62}}, "rev-vdW-DF2": {"program": "VASP, shifted towards our DFT code", "charge": 0, "energy_eV": 5.0}, "agreement": {"on_the_sign": "they agree", "spread_eV": 0.08, "spread_as_percent_of_the_mean_size": 2}}, "explaining_quantities": {"about": "These are for the first supercell, and the charges that came out stable, except those whose energy is only an estimate. Each functional relaxes from the last one's structure, and stops once it's predicted to gain under 8 meV more (16 in r²SCAN, after its first step), so distances may be a few hundredths of an Å off its own minimum, or still the last one's. One k-point can split bonds that should be equal, by as much as 6% for a soft centre in a narrow gap, and so a splitting of that size doesn't show a real distortion. A guest's move off its site may be false too. Orbitals are Kohn–Sham ones at the supercell's one k-point, which misses the band edges, and count from that functional's own valence-band top with no correction for the cell's charge, so they aren't transition levels. The nearest atoms needn't all be bonded.", "host_band_edges_on_r²SCAN's_structure_with_the_mean_potentials_aligned": {"r²SCAN": {"valence_band_top_eV": 0.0, "conduction_band_bottom_eV": 3.94}, "HSE06": {"valence_band_top_eV": -0.71, "conduction_band_bottom_eV": 4.32}}, "host_static_permittivity_in_r²SCAN_principal_values": [24.3, 39.6, 39.6], "r²SCAN": {"moments_and_shares": "within VASP's atomic spheres", "nearest_atoms_of_the_replaced_atom_Å": {"O": [1.9, 1.9, 1.9, 2.13, 2.13, 2.14]}, "by_charge": {"+4": {"is_settled": false, "nearest_atoms_Å": {"O": [1.89, 1.92, 1.92, 2.0, 2.0], "Li": [3.02]}, "guest_off_its_site_Å": 0.2, "largest_move_of_a_host_atom_Å": 1.5, "the_cell's_moment_μB": 0, "highest_filled_orbital": {"eV": 0.06, "percent_on_the_guest": 0}, "lowest_empty_orbital": {"eV": 3.26, "percent_on_the_guest": 4}}, "+3": {"is_settled": false, "nearest_atoms_Å": {"O": [1.91, 1.92, 1.93, 2.0, 2.0, 2.65]}, "guest_off_its_site_Å": 0.15, "largest_move_of_a_host_atom_Å": 1.02, "the_cell's_moment_μB": 1, "moment_on_the_guest_μB": 0.0, "highest_filled_orbital": {"eV": 0.04, "percent_on_the_guest": 0}, "lowest_empty_orbital": {"eV": 0.83, "percent_on_the_guest": 0}}, "+1": {"is_settled": false, "nearest_atoms_Å": {"O": [1.94, 1.94, 1.98, 2.01, 2.01, 2.02]}, "guest_off_its_site_Å": 0.19, "largest_move_of_a_host_atom_Å": 0.18, "percent_of_the_trapped_carrier_on_the_guest": 0}, "0": {"is_settled": false, "nearest_atoms_Å": {"O": [1.94, 1.94, 1.94, 2.02, 2.02, 2.03]}, "guest_off_its_site_Å": 0.09, "largest_move_of_a_host_atom_Å": 0.06, "the_cell's_moment_μB": 0, "highest_filled_orbital": {"eV": 0.01, "percent_on_the_guest": 0}, "lowest_empty_orbital": {"eV": 3.77, "percent_on_the_guest": 5}}, "-2": {"is_settled": false, "nearest_atoms_Å": {"O": [2.11, 2.11, 2.12, 2.24, 2.24, 2.25]}, "guest_off_its_site_Å": 0.01, "largest_move_of_a_host_atom_Å": 0.23, "the_cell's_moment_μB": 0, "highest_filled_orbital": {"eV": 2.66, "percent_on_the_guest": 24}, "lowest_empty_orbital": {"eV": 3.87, "percent_on_the_guest": 0}}}}, "HSE06": {"moments_and_shares": "Hirshfeld's and Voronoi's, in our DFT code", "nearest_atoms_of_the_replaced_atom_Å": {"O": [1.86, 1.87, 1.87, 2.13, 2.13, 2.14]}, "by_charge": {"+4": {"is_settled": false, "nearest_atoms_Å": {"O": [1.88, 1.91, 1.91, 2.0, 2.01], "Li": [3.03]}, "guest_off_its_site_Å": 0.2, "largest_move_of_a_host_atom_Å": 1.53, "the_cell's_moment_μB": 0, "highest_filled_orbital": {"eV": 0.17, "percent_on_the_guest": 0}, "lowest_empty_orbital": {"eV": 4.73, "percent_on_the_guest": 13}}, "0": {"is_settled": false, "nearest_atoms_Å": {"O": [1.94, 1.94, 1.94, 2.03, 2.03, 2.04]}, "guest_off_its_site_Å": 0.1, "largest_move_of_a_host_atom_Å": 0.05, "the_cell's_moment_μB": 0, "highest_filled_orbital": {"eV": -0.02, "percent_on_the_guest": 0}, "lowest_empty_orbital": {"eV": 5.06, "percent_on_the_guest": 6}}, "-2": {"is_settled": false, "nearest_atoms_Å": {"O": [2.11, 2.11, 2.12, 2.31, 2.31, 2.32]}, "guest_off_its_site_Å": 0.01, "largest_move_of_a_host_atom_Å": 0.26, "the_cell's_moment_μB": 0, "highest_filled_orbital": {"eV": 2.89, "percent_on_the_guest": 25}, "lowest_empty_orbital": {"eV": 5.18, "percent_on_the_guest": 0}}}}, "DD-RSH-CAM": {"moments_and_shares": "Hirshfeld's and Voronoi's, in our DFT code", "nearest_atoms_of_the_replaced_atom_Å": {"O": [1.85, 1.86, 1.86, 2.13, 2.13, 2.13]}, "by_charge": {"+4": {"is_settled": false, "nearest_atoms_Å": {"O": [1.88, 1.91, 1.91, 1.99, 2.0], "Li": [3.03]}, "guest_off_its_site_Å": 0.22, "largest_move_of_a_host_atom_Å": 1.55, "the_cell's_moment_μB": 0, "highest_filled_orbital": {"eV": 0.16, "percent_on_the_guest": 0}, "lowest_empty_orbital": {"eV": 5.82}}, "+3": {"is_settled": false, "nearest_atoms_Å": {"O": [1.88, 1.9, 1.9, 1.99, 1.99, 2.69]}, "guest_off_its_site_Å": 0.17, "largest_move_of_a_host_atom_Å": 1.06, "the_cell's_moment_μB": 1, "moment_on_the_guest_μB": 0.0, "highest_filled_orbital": {"eV": 0.06, "percent_on_the_guest": 0}, "lowest_empty_orbital": {"eV": 4.46, "percent_on_the_guest": 0}}, "0": {"is_settled": false, "nearest_atoms_Å": {"O": [1.93, 1.93, 1.94, 2.02, 2.02, 2.02]}, "guest_off_its_site_Å": 0.1, "largest_move_of_a_host_atom_Å": 0.05, "the_cell's_moment_μB": 0, "highest_filled_orbital": {"eV": -0.02, "percent_on_the_guest": 0}, "lowest_empty_orbital": {"eV": 6.17, "percent_on_the_guest": 5}}, "-2": {"is_settled": false, "nearest_atoms_Å": {"O": [2.03, 2.03, 2.04, 2.43, 2.45, 2.45]}, "guest_off_its_site_Å": 0.06, "largest_move_of_a_host_atom_Å": 0.31, "the_cell's_moment_μB": 0, "highest_filled_orbital": {"eV": 3.11, "percent_on_the_guest": 30}, "lowest_empty_orbital": {"eV": 6.28, "percent_on_the_guest": 0}}}}}, "structure": {"host": {"relaxed_in": "r²SCAN", "relaxed_by": "our DFT code", "cell": {"a": 5.138, "c": 13.884}, "sites": [["Li", "6a", 0, 0, 0], ["Nb", "6a", 0, 0, 0.2181], ["O", "18b", 0.0448, 0.3435, 0.2812]], "starting_structure": "a measured one from the Crystallography Open Database"}, "defect_in_r²SCAN": {"supercell_vectors_Å": [[-5.138, -8.899, 0.0], [-10.275, 0.0, 0.0], [-5.138, -2.966, -9.256]], "the_16_nearest_atoms_from_the_guest_by_charge_Å": {"+4, not settled": [["O", -0.92, -1.39, 0.9], ["O", -0.56, 1.67, 0.76], ["O", 1.76, 0.0, 0.78], ["O", -1.39, 0.32, -1.4], ["O", 0.73, -1.16, -1.46], ["Li", 2.59, -1.33, -0.77], ["Li", -2.55, -1.43, -0.86], ["Li", 0.12, -0.05, -3.16], ["Li", 0.11, -2.96, 1.3], ["Li", -2.46, 1.7, 1.51], ["Li", 0.0, 3.29, -0.68], ["Li", 2.63, 1.63, 1.49], ["O", -3.34, -0.01, 0.81], ["O", 1.98, -2.73, 0.85], ["Nb", -2.54, -1.24, 2.15], ["O", 0.96, -1.41, 3.15]], "+3, not settled": [["O", -0.9, -1.39, 0.95], ["O", -0.57, 1.63, 0.84], ["O", 1.76, -0.04, 0.78], ["O", -1.55, 0.21, -1.25], ["O", 0.71, -1.19, -1.44], ["O", 0.68, 1.65, -1.95], ["Li", -2.55, -1.45, -0.67], ["Li", 2.62, -1.3, -0.77], ["Li", 0.28, -0.21, -3.14], ["Li", 0.0, 3.2, -0.56], ["Li", 0.09, -2.97, 1.5], ["Li", -2.45, 1.59, 1.6], ["Li", 2.63, 1.57, 1.54], ["O", -0.22, 1.79, -2.97], ["O", -3.38, -0.11, 0.93], ["O", 1.94, -2.8, 0.95]], "+1, not settled": [["O", 1.63, -0.1, 1.04], ["O", -1.02, -1.29, 1.03], ["O", 0.7, -1.35, -1.28], ["O", 0.84, 1.39, -1.19], ["O", -1.57, 0.18, -1.25], ["O", -0.81, 1.49, 1.09], ["Li", -0.04, 0.09, -2.96], ["Li", 2.59, -1.42, -0.52], ["Li", -2.61, -1.41, -0.51], ["Li", 0.02, 3.15, -0.67], ["Li", -0.04, -2.87, 1.77], ["Li", 2.5, 1.55, 1.74], ["O", 1.87, -2.86, 1.06], ["Li", -2.7, 1.57, 1.81], ["Nb", -0.04, -2.92, -2.17], ["O", 1.51, 3.17, 1.04]], "0, not settled": [["O", -0.69, 1.54, 0.96], ["O", 1.68, -0.17, 0.96], ["O", -1.0, -1.37, 0.96], ["O", 0.88, 1.29, -1.29], ["O", 0.67, -1.4, -1.3], ["O", -1.55, 0.12, -1.3], ["Li", 0.0, 0.0, -2.95], ["Li", -0.01, 2.96, -0.57], ["Li", -2.56, -1.5, -0.59], ["Li", 2.58, -1.49, -0.58], ["Li", 2.55, 1.47, 1.7], ["Li", -0.02, -2.95, 1.7], ["Li", -2.55, 1.48, 1.69], ["O", 1.87, -2.92, 0.98], ["O", 1.59, 3.08, 0.98], ["O", -3.47, -0.16, 0.99]], "-2, not settled": [["O", -1.11, -1.55, 0.9], ["O", 1.9, -0.19, 0.91], ["O", -0.78, 1.75, 0.91], ["O", 0.75, -1.48, -1.5], ["O", -1.65, 0.09, -1.52], ["O", 0.91, 1.41, -1.5], ["Li", -0.01, 0.0, -2.96], ["Li", -2.54, -1.49, -0.68], ["Li", -0.03, 2.95, -0.67], ["Li", 2.57, -1.45, -0.67], ["Li", -2.57, 1.51, 1.63], ["Li", -0.02, -2.98, 1.63], ["Li", 2.59, 1.48, 1.63], ["O", -3.45, -0.15, 0.89], ["O", 1.86, -2.91, 0.89], ["O", 1.6, 3.07, 0.9]]}}}, "notes": {"on all the methods": ["Charges from +4 to −2 were calculated, in a supercell of 80 atoms whose images lie 10.3 Å apart. There, at one mean-value k-point, away from Γ, VASP relaxed 103 defect structures with PBEsol, and then, with r²SCAN, the best at each charge that the defect held. A relaxation stops, often at its first step in the second functional, once it is predicted to gain under 4 meV more in the first or 8 meV in the second (16 after its first step), and that gain is counted. One that runs out of steps may have up to 50 meV left. The size correction (after Kumagai and Oba) uses a static permittivity of 24 to 40 by axis. Of the structures in PBEsol, 52 began from random distortions, at charges of +4, +3, +2, 0 and −2, and 34 of these came to no usable end. Where PBEsol left other forms near the best there, the lowest few were relaxed in r²SCAN too. Last, eight in PBEsol began from the best structure of a nearby charge. That stage, with its finds carried to nearby charges, lowered the first supercell's own state by 0.34 eV at +4, 0.73 eV at +3 and 0.41 eV at +2.", "With r²SCAN, VASP also ran the states that are stable or nearly so in a larger supercell, of 190 atoms whose images lie 13.7 Å apart, but not every run there finished and came to rest. So they all keep the first cell's energies.", "An electron that might trap itself beside it wasn't sought.", "This Sb has no valence electron left to give once the defect's charge is 0, so at +4 the further holes are on the host's atoms.", "Only the nearest neighbours are listed, so longer bonds may be left out.", "Every value leaves out spin–orbit coupling, which in r²SCAN narrows the host's gap by 0.04 eV (1%).", "The host was relaxed with its symmetry kept. On a coarser k-mesh that both codes took, VASP's gap with the supercell's PAW files differs from our DFT code's in HSE06 by −0.108 eV (−2.2%), and in DD-RSH-CAM by −0.125 eV (−2.1%). The conduction-band bottom is set by our DFT code's gap, so depths below it from VASP's cells would change by as much against VASP's own.", "DD-RSH-CAM's share of exact exchange comes from the electronic permittivity in r²SCAN, and wasn't made self-consistent. Fitted to the screening in the random-phase approximation on r²SCAN's bands, its inverse range is 1.40 Å⁻¹.", "The search can still miss a lower structure. In 91 settled defects of a random sample, twelve further random starting structures at each charge that they held lowered the least energy at some Fermi level by over 0.1 eV in 11, in r²SCAN's first supercell. The median of those falls was 0.4 eV (17% of the gap), and the largest 1.9 eV. Counting unstable charges too, 27 of 424 states fell by over 0.1 eV. This record's values include no such further random structures.", "At a charge of +4 and +2, the stage with random starts replaced the search's earlier state, for a gain of under 0.5 eV. That earlier state didn't go on to any larger supercell or hybrid, where it could be the lower. ", "To scale any error here, 0.1 eV is 2% of this crystal's gap in HSE06. The tests and other runs of ours that the methods' notes cite mostly used earlier builds of the programs."], "on r²SCAN": ["Aligned by the mean electrostatic potential, HSE06's valence-band top lies 0.71 eV below r²SCAN's, and its conduction-band bottom 0.38 eV above r²SCAN's, whose gap is 3.94 eV with the supercell's settings. Unless it is said below, a deep level stays put while those edges move, so its depth changes by that edge's shift.", "At the level (+1/0) the hole is localised on a single O (one with 2 Li, 1 Nb and 1 Sb neighbours). Its energy is taken from the orbital that it empties, in the distorted cell with that orbital filled, since r²SCAN would spread it out, and moves with the valence-band top from r²SCAN to HSE06. The level (0/−2) takes more than one electron at once (negative U), and there the charge −1 lies 0.53 eV higher.", "At a charge of 0, it has 6 O at 1.94 to 2.03 Å, where Nb had 6 O at 1.88 to 2.14 Å. At a charge of −2, it has 6 O at 2.11 to 2.25 Å, where Nb had 6 O at 1.88 to 2.14 Å. At a charge of +3, with one unpaired electron and 81% of the atoms' spin on two O, it has 5 O at 1.91 to 2.00 Å, where Nb had 6 O at 1.88 to 2.14 Å (of which 1 O is now 2.65 Å away), and one O atom has moved 1.0 Å towards the defect's site, and two O have formed a bond of 1.36 Å. At a charge of +4, it has 5 O at 1.89 to 2.00 Å, where Nb had 6 O at 1.88 to 2.14 Å (of which 1 O is now 3.63 Å away), and one O atom has moved 1.5 Å away from the defect's site, and two O have formed a bond of 1.47 Å. At a charge of +1 the defect has the localised hole. 77% of its orbital is on one O. The O's bond to Sb, of 1.94 Å, lengthens by 0.08 Å, its 2 bonds to Li, of 2.00 to 2.20 Å, lengthen by between 0.02 and 0.36 Å, and its bond to Nb, of 2.10 Å, lengthens by 0.23 Å. The O moves 0.22 Å relative to those neighbours.", "The following capture's numbers are only for information, and aren't settled, since the energy of one of its two charges isn't. At a charge of +3 the defect can capture an electron from the conduction-band bottom, which frees 3.96 eV. The atoms then move, by 2.6 amu^½ Å in mass-weighted distance, and give 1.17 eV to phonons, so the emission peaks at 2.79 eV. Of that relaxation, 0.31 eV is the correction for the cell's size, mostly for the ions' polarisation beyond it. The motion and its forces are only those within the cell. By the forces that set off that motion, the phonons' mean energy is 81 meV, and so the Huang–Rhys factor is 14. That makes the band 0.73 eV wide at half its height in the cold, and 0.76 eV at 300 K. The two states' parabolas cross 1.7 eV up, which is the classical barrier to capture without light. Any error in HSE06's gap passes into these energies. This capture is at the level (+3/+2), 1.07 eV above the valence-band top and 3.96 eV below the conduction-band bottom. That isn't among the levels above, since the state at a charge of +2 misses being stable by 0.17 eV where it comes nearest. In that state, it has 5 O at 1.92 to 2.00 Å, where Nb had 6 O at 1.88 to 2.14 Å (of which 1 O is now 2.50 Å away), and one O atom has moved 0.9 Å towards the defect's site, and two O have formed a bond of 1.49 Å.", "At a charge of +3, but for the move of the valence-band top to HSE06's, holes are bound hardly more deeply than in the perfect crystal, if at all, and may lie on the host. So that charge isn't counted. The closed shell at a charge of +2 came out unstable beside a stable open one, from whose structure it may not have been started. So a lower form or spin of it may have been missed, and its energy and levels aren't settled. By this method a hole also traps itself in the perfect crystal, by 0.74 eV, so no more than the rest of its depth binds it to the defect. Whether a charge more positive than +2 is stable isn't known, since that turns on an energy that this method can't give.", "These numbers aren't settled, and are only for information. The charges that came out stable are +4, +3, +1, 0 and −2. With the Fermi level at the valence-band top, the formation energy came out at −3.44 eV at a charge of +4, −2.58 eV at +3, −1.51 eV at +2 and 5.02 eV at −1. Counted from the valence-band top, the runs put the level (+4/+3) at 0.86 eV and the level (+3/+1) at 0.90 eV.", "O₂ is taken as no richer than at 1000 K and 1 bar, and all else is at 0 K. With the Fermi level less than 0.79 eV above the valence-band top, or less than 0.65 eV below the conduction-band bottom, its energy is below zero, so it would form until it had pushed the Fermi level back.", "By this method, but for the move of the conduction-band bottom to HSE06's, the last electron at a charge of −2 is bound hardly more deeply, if at all, than one that traps itself in the perfect crystal, which gains 0.37 eV with its self-interaction avoided. So it may belong or pass to the host, and that charge may not be stable. In such a compound of Nb, HSE06's gap may be too wide as well as too narrow, and the levels' depths err with it. The edges' error also passes into the formation energies of charged states, and of those with a shallow or localised carrier.", "The chemical potentials rest on energies at 0 K in r²SCAN, by our DFT code, of the elements, the host and any competing phases, each relaxed within its symmetry and searched for lower magnetic states in small cells. Those phases were picked from lists of known and predicted crystals by earlier calculations and learned potentials' estimates, so one may have been missed. Unmeasured cells that seem to be only the host with a little of the guest weren't counted.", "The formation energy depends only on the difference between the two chemical potentials, and other pairs may give the same.", "Between the charges +4 and +3 this Sb's Bader charge changes by only 0.03 e, so the carriers that make that difference probably lie mostly on the host's atoms.", "Between the charges +3 and 0 this Sb's Bader charge changes by only 0.08 e, so the carriers that make that difference probably lie mostly on the host's atoms."], "on HSE06": ["Our DFT code then relaxed the perfect cell and eight of the defect's structures in HSE06, on the same lattice. The perfect cell's atoms moved by up to 0.06 Å, which gained 0.96 eV, and the defect's structures were given the same moves beforehand. The valence-band top and the gap of 5.13 eV are HSE06's by our DFT code for the crystal's own cell, whose atoms were relaxed likewise, but on a k-mesh and with its symmetry kept. That widened the gap by 0.10 eV.", "The study in r²SCAN has these doubts. At a charge of +3, but for the move of the valence-band top to HSE06's, holes are bound hardly more deeply than in the perfect crystal, if at all, and may lie on the host. So that charge isn't counted. The closed shell at a charge of +2 came out unstable beside a stable open one, from whose structure it may not have been started. So a lower form or spin of it may have been missed, and its energy and levels aren't settled. By this method a hole also traps itself in the perfect crystal, by 0.74 eV, so no more than the rest of its depth binds it to the defect. Whether a charge more positive than +2 is stable isn't known, since that turns on an energy that this method can't give. The hybrid started only from its structures, so a level beside a charge of +3 and +2 isn't settled here either.", "At a charge of +4, some of the holes are in a bond between the host's own O atoms. In HSE06 the lowest such bond that we found in the perfect crystal, calculated likewise, has its own level (+2/0) 1.07 eV above the valence-band top. The defect's state in HSE06 lies only 0.06 eV lower than it would with such holes in such bonds far away (by that bond's energy in the first supercell), so they are taken as the host's, and that method counts no charge from +4 up. Whether a charge more positive than 0 is stable isn't known.", "At each structure's end our DFT code searched for a lower electronic state, with the net spin free. The atoms were held in that search, so it can miss a state that is lower only once they have moved. For the states that count it found none more than 0.03 eV lower.", "As the Fermi level rises through the gap, the defect's charge seems to go from +4 to 0, then −2. (+4/0) isn't settled, and came out 1.11 eV above the valence-band top and 4.02 eV below the conduction-band bottom. It takes more than one electron at once (negative U), and there the charge +3 lies 0.03 eV higher, +2 lies 0.20 eV higher and +1 lies 0.35 eV higher. (0/−2) lies 4.33 eV above the valence-band top and 0.80 eV below the conduction-band bottom. It takes more than one electron at once (negative U), and there the charge −1 lies 0.41 eV higher.", "Counting from the valence-band top, the study from r²SCAN's energies, in HSE06's gap of 5.03 eV on r²SCAN's structure, has (+4/+3) at 0.86 eV; (+3/+1) at 0.89 eV; (+1/0) at 1.00 eV; (0/−2) at 4.28 eV. That study's energy at a charge of +1 isn't plain r²SCAN's, whose self-interaction tends to spread a carrier. The trapped hole's energy is taken from its orbital, as calculated in the same structure without that carrier. Not all of that study's levels are settled.", "At a charge of 0, it has 6 O at 1.94 to 2.04 Å, where Nb had 6 O at 1.84 to 2.14 Å. At a charge of −2, it has 6 O at 2.11 to 2.32 Å, where Nb had 6 O at 1.84 to 2.14 Å. At a charge of +4, it has 5 O at 1.88 to 2.01 Å, where Nb had 6 O at 1.84 to 2.14 Å (of which 1 O is now 3.63 Å away), and one O atom has moved 1.5 Å away from the defect's site, and two O have formed a bond of 1.43 Å.", "At a charge of +2 it can rearrange, but the best such structure that was found misses being stable by 0.20 eV where it comes nearest: it has 5 O at 1.92 to 2.00 Å, where Nb had 6 O at 1.84 to 2.14 Å (of which 1 O is now 2.55 Å away), and one O atom has moved 0.9 Å towards the defect's site, and two O have formed a bond of 1.47 Å.", "The defect's own relaxation in HSE06 gained 0.18 eV at +4, 0.34 eV at +3, 0.16 eV at +2, 0.44 eV at +1, 0.06 eV at 0, 0.14 eV at −1 and 0.15 eV at −2. With self-interaction taken out, the study in r²SCAN traps a hole 1.00 eV from the valence-band top, at a charge of +1. Methods can differ by half an eV or more on such a carrier, even on one structure.", "The following capture's numbers are only for information, and aren't settled, since one of its two states isn't counted as stable. At a charge of −2 the defect can capture a hole from the valence-band top, which frees 3.91 eV. The atoms then move, by 1.9 amu^½ Å in mass-weighted distance, and give 1.08 eV to phonons, so the emission peaks at 2.83 eV. Of that relaxation, 0.30 eV is the correction for the cell's size, mostly for the ions' polarisation beyond it. The motion and its forces are only those within the cell. By the forces that set off that motion, the phonons' mean energy is 74 meV, and so the Huang–Rhys factor is 15. That makes the band 0.67 eV wide at half its height in the cold, and 0.71 eV at 300 K. The two states' parabolas cross 1.9 eV up, which is the classical barrier to capture without light. Any error in HSE06's gap passes into these energies. This capture is at the level (−1/−2), 3.91 eV above the valence-band top and 1.22 eV below the conduction-band bottom. That isn't among the levels above, since the state at a charge of −1 misses being stable by 0.41 eV where it comes nearest. In that state, with one unpaired electron, it has 6 O at 2.00 to 2.15 Å, where Nb had 6 O at 1.84 to 2.14 Å.", "In the study in r²SCAN, but for the move of the conduction-band bottom to HSE06's, the last electron at a charge of −2 is bound hardly more deeply, if at all, than one that traps itself in the perfect crystal, which gains 0.37 eV with its self-interaction avoided. So it may belong or pass to the host, and that charge may not be stable. In such a compound of Nb, HSE06's gap may be too wide as well as too narrow, and the levels' depths err with it."], "on DD-RSH-CAM": ["Our DFT code then relaxed the perfect cell and eight of the defect's structures in DD-RSH-CAM, on the same lattice. The perfect cell's atoms moved by up to 0.08 Å, which gained 1.75 eV, and the defect's structures were given the same moves beforehand. The valence-band top and the gap of 6.19 eV are DD-RSH-CAM's by our DFT code for the crystal's own cell, whose atoms were relaxed likewise, but on a k-mesh and with its symmetry kept. That widened the gap by 0.16 eV. DD-RSH-CAM's share of exact exchange falls from 100% at short range to 20% at long range, which is the inverse of the crystal's electronic permittivity, and is half way between at 0.3 Å. Where a band edge is made of d levels whose shell isn't full, DD-RSH-CAM's gap can be far too wide: by 1 to 3 eV in the monoxides from MnO to NiO (Liu et al., 2020, J. Phys.: Condens. Matter 32, 015502). In our tests it is 0.7 eV too wide in TiO₂, whose shell is empty, and in LiCoO₂, whose cobalt has no moment, it is 6.5 eV where HSE06 gives 4.2.", "The study in r²SCAN has these doubts. At a charge of +3, but for the move of the valence-band top to HSE06's, holes are bound hardly more deeply than in the perfect crystal, if at all, and may lie on the host. So that charge isn't counted. The closed shell at a charge of +2 came out unstable beside a stable open one, from whose structure it may not have been started. So a lower form or spin of it may have been missed, and its energy and levels aren't settled. By this method a hole also traps itself in the perfect crystal, by 0.74 eV, so no more than the rest of its depth binds it to the defect. Whether a charge more positive than +2 is stable isn't known, since that turns on an energy that this method can't give. The hybrid started only from its structures, so a level beside a charge of +3 and +2 isn't settled here either.", "At a charge of +4, some of the holes are in a bond between the host's own O atoms. In DD-RSH-CAM the lowest such bond that we found in the perfect crystal, calculated likewise, has its own level (+2/0) 1.80 eV above the valence-band top. The defect's state in DD-RSH-CAM lies only 0.14 eV lower than it would with such holes in such bonds far away (by that bond's energy in the first supercell), so they are taken as the host's, and that method counts no charge from +4 up. Whether a charge more positive than +3 is stable isn't known.", "At each structure's end our DFT code searched for a lower electronic state, with the net spin free. The atoms were held in that search, so it can miss a state that is lower only once they have moved. For the states that count it found none more than 0.03 eV lower.", "As the Fermi level rises through the gap, the defect's charge seems to go from +4 to +3, then 0, then −2. (+4/+3) isn't settled, and came out 1.81 eV above the valence-band top and 4.38 eV below the conduction-band bottom. (+3/0) isn't settled, and came out 1.87 eV above the valence-band top and 4.32 eV below the conduction-band bottom. It takes more than one electron at once (negative U), and there the charge +2 lies 0.30 eV higher and +1 lies 0.12 eV higher. (0/−2) lies 5.14 eV above the valence-band top and 1.06 eV below the conduction-band bottom. It takes more than one electron at once (negative U), and there the charge −1 lies 0.26 eV higher.", "Counting from the valence-band top, the study from r²SCAN's energies, in HSE06's gap of 5.0 eV, has (+4/+3) at 0.86 eV; (+3/+1) at 0.89 eV; (+1/0) at 1.00 eV; (0/−2) at 4.28 eV. That study's energy at a charge of +1 isn't plain r²SCAN's, whose self-interaction tends to spread a carrier. The trapped hole's energy is taken from its orbital, as calculated in the same structure without that carrier. Not all of that study's levels are settled.", "At a charge of 0, it has 6 O at 1.93 to 2.02 Å, where Nb had 6 O at 1.83 to 2.13 Å. At a charge of −2, it has 6 O at 2.03 to 2.45 Å, where Nb had 6 O at 1.83 to 2.13 Å. At a charge of +3, with one unpaired electron and 94% of the atoms' spin on two O, it has 5 O at 1.88 to 1.99 Å, where Nb had 6 O at 1.83 to 2.13 Å (of which 1 O is now 2.69 Å away), and one O atom has moved 1.1 Å towards the defect's site, and two O have formed a bond of 1.28 Å. At a charge of +4, it has 5 O at 1.88 to 2.00 Å, where Nb had 6 O at 1.83 to 2.13 Å (of which 1 O is now 3.64 Å away), and one O atom has moved 1.6 Å away from the defect's site, and two O have formed a bond of 1.40 Å.", "The defect's own relaxation in DD-RSH-CAM gained 0.32 eV at +4, 0.62 eV at +3, 0.27 eV at +2, 0.66 eV at +1, 0.06 eV at 0, 0.36 eV at −1 and 0.28 eV at −2. With self-interaction taken out, the study in r²SCAN traps a hole 1.00 eV from the valence-band top, at a charge of +1. Methods can differ by half an eV or more on such a carrier, even on one structure.", "The following capture's numbers are only for information, and aren't settled, since one of its two states isn't counted as stable. At a charge of +3 the defect can capture an electron from the conduction-band bottom, which frees 4.02 eV. The atoms then move, by 2.8 amu^½ Å in mass-weighted distance, and give 1.72 eV to phonons, so the emission peaks at 2.31 eV. Of that relaxation, 0.38 eV is the correction for the cell's size, mostly for the ions' polarisation beyond it. The motion and its forces are only those within the cell. By the forces that set off that motion, the phonons' mean energy is 101 meV, and so the Huang–Rhys factor is 17. That makes the band 0.98 eV wide at half its height in the cold, and 1.00 eV at 300 K. The two states' parabolas cross 0.77 eV up, which is the classical barrier to capture without light. Any error in DD-RSH-CAM's gap passes into these energies. This capture is at the level (+3/+2), 2.17 eV above the valence-band top and 4.02 eV below the conduction-band bottom. That isn't among the levels above, since the state at a charge of +2 misses being stable by 0.30 eV where it comes nearest. In that state, it has 5 O at 1.91 to 1.99 Å, where Nb had 6 O at 1.83 to 2.13 Å (of which 1 O is now 2.58 Å away), and one O atom has moved 1.0 Å towards the defect's site, and two O have formed a bond of 1.44 Å.", "In the study in r²SCAN, but for the move of the conduction-band bottom to HSE06's, the last electron at a charge of −2 is bound hardly more deeply, if at all, than one that traps itself in the perfect crystal, which gains 0.37 eV with its self-interaction avoided. So it may belong or pass to the host, and that charge may not be stable.", "The search can miss holes that are trapped on separate anions, and the hybrid was given a further start for them only where its notes say so, on one choice of atoms. So a state with several holes may lie lower than any here, by some tenths of an eV or more, which would move or add levels on the valence band's side.", "At a charge of +3, some of the holes are in a bond between the host's own O atoms. In DD-RSH-CAM the lowest such bond that we found in the perfect crystal, calculated likewise, has its own level (+2/0) 1.80 eV above the valence-band top."]}, "run_times": ["HSE06 single point, with a search for lower states, in our DFT code, 2 runs (80 atoms): 329 to 359 s each on 8 vCPUs (AMD EPYC).", "HSE06 relaxation, with a search for lower states, in our DFT code, 9 runs (80 atoms): 281 to 3,025 s each on 8 vCPUs (AMD EPYC, Intel Xeon).", "HSE06 band edges of the host in our DFT code (10 atoms): 14 s on 16 vCPUs (AMD EPYC).", "HSE06 relaxation of the host's own cell in our DFT code (10 atoms): 31 s on 8 vCPUs (AMD EPYC).", "HSE06 band edges of the host in our DFT code (10 atoms): 104 s on 8 vCPUs (Intel Xeon).", "DD-RSH-CAM single point, with a search for lower states, in our DFT code, 2 runs (80 atoms): 378 to 384 s each on 8 vCPUs (AMD EPYC, Intel Xeon).", "DD-RSH-CAM relaxation, with a search for lower states, in our DFT code, 9 runs (80 atoms): 386 to 5,944 s each on 8 vCPUs (AMD EPYC, Intel Xeon).", "DD-RSH-CAM band edges of the host in our DFT code (10 atoms): 30 s on 16 vCPUs (AMD EPYC).", "DD-RSH-CAM relaxation of the host's own cell in our DFT code (10 atoms): 57 s on 8 vCPUs (AMD EPYC).", "DD-RSH-CAM band edges of the host in our DFT code (10 atoms): 84 s on 8 vCPUs (Intel Xeon).", "HSE06 single point of a reference in our DFT code, 2 runs (1 to 2 atoms): 20 to 36 s each on 8 vCPUs (AMD EPYC).", "r²SCAN single point, with a search for lower states, in our DFT code, 6 runs (80 atoms): 29 to 142 s each on 8 vCPUs (AMD EPYC, Intel Xeon).", "r²SCAN single point of a reference in our DFT code, 2 runs (1 to 2 atoms): 5 s each on 8 vCPUs (AMD EPYC).", "G₀W₀ of the host in our DFT code (10 atoms): 11 s on 16 vCPUs (AMD EPYC).", "G₀W₀ of a doped supercell in our DFT code (80 atoms): 52 s on 16 vCPUs (AMD EPYC)."]}